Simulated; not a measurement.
{"formula": "NdPt2", "space_group": "Fd-3m", "property": "relaxed structure and ground state", "method": {"name": "SCAN", "program": "VASP 6.6.1", "in_general": "The crystal is relaxed with density functional theory in VASP, a plane-wave PAW code, using SCAN, a meta-GGA functional, with spin. DFT starts from a learned potential's guess (PET-MAD or PET-OMat) where that lies near the starting structure, and from the starting structure too where the guess goes far. A few collinear magnetic orders are tried wherever a moment survives, and the relaxation keeps the starting symmetry unless such an order lowers it. All this is at 0 K, for perfectly ordered crystals, without zero-point energy, spin–orbit coupling, a Hubbard U or long-range dispersion forces. VASP gives the energies, forces and stresses, and our own optimiser moves the atoms and the cell, with the stress corrected for the finite cutoff.", "caveats": ["Holding 4f in the core can leave false steps in formation energy against La and Lu, which keep it in the valence. We haven't measured them in SCAN. A frozen 4f shell overstates the lanthanides' contraction. In our r²SCAN tests against measured cells, insulators' volumes were typically 2% too large with Pr or Nd and 1 to 2% too small with Dy to Tm, against 0.5% too large with Y, La or Lu.", "Our PAW files hold the 4f electrons of Nd in the core, as those of a trivalent ion, so its 4f moments and levels are left out unless a method treats that shell by name."]}, "notes": ["Nd is calculated as trivalent, with its 4f electrons held in the core, so their moment and levels are left out.", "Holding 4f in the core can leave false steps in formation energy against La and Lu, which keep it in the valence. We haven't measured them in SCAN. A frozen 4f shell overstates the lanthanides' contraction. In our r²SCAN tests against measured cells, insulators' volumes were typically 2% too large with Pr or Nd and 1 to 2% too small with Dy to Tm, against 0.5% too large with Y, La or Lu."], "structure": {"origin_choice": 2, "cell": {"a": 7.684}, "sites": [["Nd", "8a", 0.125, 0.125, 0.125], ["Pt", "16d", 0.5, 0.5, 0.5]], "relaxed_in": "SCAN", "starting_structure": "a measured one from the Crystallography Open Database", "before_relaxation": {"space_group": "Fd-3m", "origin_choice": 2, "cell": {"a": 7.694}, "sites": [["Nd", "8a", 0.125, 0.125, 0.125], ["Pt", "16d", 0.5, 0.5, 0.5]]}}, "values": {"volume_Å3_per_atom": 18.9, "density_g_per_cm3": 15.65, "formation_energy_eV_per_atom": -1.264, "band_gap_eV": 0.0, "magnetic_order_without_4f_moments": "none"}, "measured": ["Measured at an unlisted temperature: a = 7.694 Å (Compton and Matthias, Acta Crystallographica 12, 651, 1959; COD 2310887). The relaxed volume is 0.4% smaller."], "notes_on_the_results": {"notes": ["Relaxed NdPt₂: space group Fd-3m, 6 atoms in the primitive cell, 18.90 Å³ per atom, 15.65 g/cm³", "Neighbours: Nd has 12 Pt at 3.19 Å and 4 Nd at 3.33 Å. Pt has 6 Pt at 2.72 Å and 6 Nd at 3.19 Å [icosahedron].", "Formation energy: −1.264 eV per atom, from double hcp Nd (space group P6_3/mmc) and fcc Pt (space group Fm-3m, ferromagnetic in SCAN, unlike the real metal).", "Magnetism: no moments. No lower state came from starting with parallel spins. Nd's 4f moment is left out, since its 4f electrons are held in the core.", "Band gap (SCAN): none, so it is a metal. Its electrons could fill whole bands, but these overlap the next by at least 0.78 eV. The density of states at the Fermi level, averaged over about 0.1 eV, is 0.27 per eV per atom."]}, "run_times": {"this_calculation": ["The learned potential PET-OMat, first guess at the structure, which DFT may not use (6 atoms): 8 s on 4 vCPUs (Intel Xeon).", "VASP, SCAN single point, 4 runs (6 atoms): from 47 s (6×6×6 k-mesh, light settings) to 98 s (6×6×6 k-mesh, spin-polarised, light settings) on 4 vCPUs (AMD EPYC), summing to 4.8 min.", "The learned potential PET-OMat, finite-difference Hessian to precondition DFT's relaxation (6 atoms): 12 s on 4 vCPUs (AMD EPYC).", "VASP, SCAN relaxation (6 atoms, 6×6×6 k-mesh, 3 steps): 3.3 min on 4 vCPUs (AMD EPYC).", "VASP, SCAN single point with band energies (6 atoms, 7×7×7 k-mesh, bands at 45 k-points): 2.6 min on 4 vCPUs (AMD EPYC).", "Together these used 44 vCPU-minutes."]}}